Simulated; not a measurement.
{"formula": "CrNi9Cu2", "space_group": "P4/mmm", "property": "magnetic ground state among collinear orders", "method": {"name": "r²SCAN", "program": "dft", "known_error": "On metals of V to Ni other than oxides and halides in our tests, it told rightly whether a magnet has a net moment or is an antiferromagnet in 82 of 96, made strong magnets' net moments 14% too large on average, and gave moments to 13 of 22 that have no magnetic order. Its competing phases and elements may have used any of our builds. Put on one zero, their energies agreed within 0.13 meV per atom in nine of ten, but about one magnetic run in fifty ended in another state."}, "notes": ["The moments are spins alone, and a site's is that within a sphere whose radius is about 0.4 of its atom's shortest bond.", "A label such as Ni1 counts that element's sites, in the structure's order.", "Moments that are too large can reverse the polarisation's sign, as they do in iron.", "r²SCAN puts the magnetic metals Cr, Fe and Co too low in energy beside many of their compounds, so one that has been made can seem unstable, most of all where that element is among its competing phases.", "In our tests r²SCAN made most magnetic metals' net moments too large, a few by over half. A weak moment can be several times too large, and even a large one may not be real."], "caution": "Some of these results are doubtful; see the notes after them.", "structure": {"cell": {"a": 3.503, "c": 10.525}, "sites": [["Cr", "1a", 0, 0, 0], ["Ni", "1c", 0.5, 0.5, 0], ["Ni", "2e", 0, 0.5, 0.5], ["Ni", "2h", 0.5, 0.5, 0.334], ["Ni", "4i", 0, 0.5, 0.1674], ["Cu", "2g", 0, 0, 0.3348]], "relaxed_in": "r²SCAN", "starting_structure": "a calculated one from the Alexandria database"}, "values": {"magnetic_order": "ferromagnetic", "kind_of_order_is_decided_in_this_method": false, "net_moment_μB_per_formula_unit": 6.67, "magnetisation_T": 0.6, "site_moments_μB": {"Cr": 2.23, "Ni1": 0.44, "Ni2": 0.63, "Ni3": 0.62, "Ni4": 0.43, "Cu": 0.04}, "spin_polarisation_at_fermi_level_percent": -41, "list_of_orders": [{"order": "parallel spins", "energy_meV_per_magnetic_atom": 0}, {"order": "spins opposed in all of the Cr–Cr pairs at 3.50 Å, none at 4.95 Å and all at 10.52 Å", "energy_meV_per_magnetic_atom": 3.1}, {"order": "spins opposed in all of the Cr–Cr pairs at 3.50 Å, none at 4.95 Å and half at 10.52 Å", "energy_meV_per_magnetic_atom": 4.4}, {"order": "spins opposed in all of the Cr–Cr pairs at 3.50 Å, none at 4.95 Å and none at 10.52 Å", "energy_meV_per_magnetic_atom": 4.7}]}, "ground_state": {"method": "r²SCAN", "program": "dft", "energy_above_hull_meV_per_atom": 41}, "notes_on_the_results": {"notes": ["By their coarse meshes of k-points, the list's energies can be several meV off.", "The polarisation is averaged over about 0.1 eV, and is negative since it favours the minority spin.", "The magnetic order is undecided, since the lowest states are too close to rank with confidence. One of them has a net moment of 4.1 μB per formula unit, and the values are for another.", "This is the lowest state found from ten collinear starts. The list's distances and energies, per magnetic atom, are from rougher runs with fewer k-points, on the structure relaxed from parallel spins. With the two compared states relaxed and with the full k-points, the best other state lies 2.7 meV per magnetic atom higher. The list leaves out further states, from +12.0 up. The atoms that count as magnetic here are all of the Cr and 4/9 of the Ni."]}}